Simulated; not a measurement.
{"formula": "La3Bi2Sb", "space_group": "Immm", "property": "optical response and colour of a metal", "method": {"name": "r²SCAN+rVV10", "program": "dft", "known_error": "In our tests on 21 metals, its reflectance near 633 nm missed the measured one by 4 percentage points in the median, but by 19 to 28 in copper, TiN and AuAl₂, and in an earlier test by 38 in VN."}, "notes": ["The spectrum is that of independent particles, without local fields or spin–orbit coupling. The free electrons' damping isn't calculated, but taken as 0.1 eV. The transitions between bands are smeared by 0.1 eV, and their lifetimes, which would smooth peaks and dips, are left out.", "A reflectance is a flat surface's at normal incidence, and the colour is that of its mirror reflection in daylight. They and ε are means over polarisations. The film is free-standing and has that mean ε, and the sunlight is AM1.5G. The sphere is far smaller than the wavelength, and a value for a range is a mean over photon energy. The dip is the lowest clear local minimum from 390 to 750 nm, and its place is only rough.", "r²SCAN+rVV10 misplaces the f levels of La, so the transitions from or to them are unreliable."], "caution": "Some of these results are doubtful; see the notes after them.", "values": {"unscreened_plasma_energy_of_free_electrons_eV": null, "polarisation_of_plasmon_and_onset": "none, as they are those of the mean ε", "lowest_plasmon_eV": null, "interband_onset_eV": null, "reflectance_percent": {"450 nm": 39, "550 nm": 38, "633 nm": 36, "650 nm": 36}, "permittivity_at_633_nm": {"ε1": 9.8, "ε2": 9.5}, "dip_in_reflectance": {"wavelength_nm": 650, "reflectance_percent": 36}, "interband_ε2": {"0.5 eV": 5.5, "0.75 eV": 12, "1 eV": 12, "1.25 eV": 13, "1.5 eV": 12, "2 eV": 9.6, "3 eV": 11, "5 eV": 10}, "colour_CIELAB": {"L*": 68, "a*": -1, "b*": -1, "C*": 1}, "sunlight_absorbed_by_an_opaque_piece_percent": 61, "daylight_through_a_10_nm_film_percent": 37, "width_of_hyperbolic_range_eV": 0.0, "absorption_of_a_small_sphere_in_water_um2_per_um3": {"400 to 700 nm": 11, "700 to 1350 nm": 4.7}, "mean_interband_ε2_from_800_to_2500_nm": 11}, "structure": {"cell": {"a": 4.662, "b": 6.595, "c": 13.988}, "sites": [["La", "2a", 0, 0, 0], ["La", "4i", 0, 0, 0.336], ["Bi", "4j", 0.5, 0, 0.1674], ["Sb", "2d", 0.5, 0, 0.5]], "relaxed_in": "r²SCAN+rVV10", "starting_structure": "a calculated one from the Alexandria database"}, "ground_state": {"method": "r²SCAN+rVV10", "program": "dft", "energy_above_hull_meV_per_atom": 1, "magnetic_order": "none"}, "notes_on_the_results": {"notes": ["In this method it is a semimetal, whose few free carriers depend on how the Fermi level is smeared. Their plasma energy comes out about 1.1 eV, which is too rough to count as a value, and the plasmon gets none either.", "Up to 8 eV, the mean ε₂ of the transitions between bands has local peaks of 13 at 1.3 eV, 14 at 3.5 eV and 12 at 4.8 eV. It is already over 1 at 0.3 eV, the lowest energy that is looked at, so no onset is given.", "The absorption of a small sphere of it in water has no strong, clear peak between 0.5 and 5 eV, but rises to 49 μm² per μm³ by 5 eV. The sphere's plasmon needs ε₁ near −3.5 and a small ε₂.", "From 3.90 eV to 3.98 eV, ε₁ is negative for one polarisation and positive for another. But to count as hyperbolic it has to be larger in size than ε₂ in both, and no such range is 0.05 eV wide. Within that stretch it comes nearest at 3.93 eV, where ε is 0.03 + 11i along a, −0.11 + 11i along b and 0.11 + 11i along c.", "The remaining notes are on the crystal's structure and ground state.", "Spin–orbit coupling takes the ground state's density of states at the Fermi level from 0.08 to 0.14 per eV per atom."]}, "run_times": {"this_property": ["r²SCAN+rVV10 single point with independent-particle optics (6 atoms, 320 k-points, 160-point k-mesh for the optics, 134 bands, k·p interpolation between the k-points): 1.7 min on 4 vCPUs (AMD EPYC)."]}}